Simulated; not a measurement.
{"material": "amorphous SiO₂/largely crystalline HfO₂ with an oxide layer of Lu, at 3.6×10¹⁴ cations/cm²", "family": "thinner and thicker dipole layers between amorphous silica and largely crystalline hafnia", "design": {"dopant": "Lu", "codopant": null, "share": 50, "cations": 4}, "added_cations_1e14_per_cm2": {"Lu": 3.63}, "method": "Learned potentials made this structure. NEP89 quenched the two films, and PET-MAD relaxed them, and then, with every mass set to 25 u, melted the middle of the stack at 5000 K, held it at 3200 K for 4.5 ps, cooled it to 1400 K in 9 ps and then to 100 K, and relaxed it. r²SCAN at 500 eV (PAW, Γ point, dipole correction) then relaxed it for up to 12 steps, towards 0.12 eV/Å. Atoms tagged 0 stayed where the potentials put them, and those tagged 2 moved as one body. The undoped stacks' and crystalline oxides' values were calculated beforehand in the DFT code, with the same PAW files. A threshold shift is the vacuum step of a blank, which is the same stack with a layer of HfO₂, less this stack's. The blank's layer has as many cations as this one. What HSE06 adds to the blank is taken from a blank with eight. No cell was tested for whether bonds still join the silica to the hafnia.", "check_against_measurements": "At this dose the method failed its check. With La, Al and Y, mean shifts from the blank were 0.165 V off, where predicting no shift gives 0.166, though the three came out in the measured order. From the stack with no layer, which wasn't the check's zero, they were 0.05 V off. The measured values were interpolated or scaled from other doses, and the other elements and quantities are unchecked at this one. No measured shift was compared for Lu.", "limits": "There is no silicon channel, gate metal or fixed charge, and the layer was put at the interface by hand. The potentials have no explicit long-range electrostatics. PET-MAD's energies favour large dipoles more than r²SCAN's do, so it probably exaggerates differences between layers. The slab's free faces can set its gap. The melt's height is fixed by an assumed volume for each oxide, which the added thickness mostly repeats.", "note": "This is one small glass. Its step scatters from glass to glass by 0.6 to 1.2 V, depending on the layer, so only the mean of many is a prediction. A state's shares are as the DFT code divides it among the atoms, and another division would give other shares.", "zero_of_the_shifts": "The blank only adds HfO₂ to HfO₂, which should shift nothing, yet its vacuum step lies 0.21 ± 0.05 V from that of the stack with no layer, for an unknown cause. So the zero of these shifts is unsure by about that much, and those from the blank were mostly more negative than the measured ones. This layer's mean shift is negative from the blank and positive from the stack with no layer, so the calculation doesn't show which way it moves a threshold.", "threshold_shift_of_all_cells_V": {"mean": -0.047, "standard_error": 0.087, "cells": 128, "mean_from_the_stack_with_no_layer": 0.166}, "r2SCAN": {"vacuum_step_hafnia_less_silica_eV": -2.274, "slab_gap_eV": 3.49, "highest_filled_state_shares": {"O": 0.91, "Si": 0.04, "Hf": 0.0, "Lu": 0.04}, "lowest_empty_state_shares": {"O": 0.4, "Si": 0.0, "Hf": 0.59, "Lu": 0.0}, "threshold_shift_V": 1.002, "largest_force_left_eV_per_angstrom": 0.099, "dopants": {"Lu": {"effective_coordination_number": 4.81, "oxygen_bond_angstrom": 2.197, "share_of_its_oxygens_on_Si": 0.6, "share_of_its_oxygens_on_Hf": 0.47}}, "Si_O_Si_bridges": 43, "oxygens_on_one_Si": 10, "O_O_bonds": 0}, "structure_from_the_learned_potentials": {"cell_angstrom": [10.5, 10.5, 28.0], "elements": "O Si O O O Si Si Si Si O O Si O O O O Si O O O O O O Si O Si O O O O O Si O O O O Si O O Si O O Si O Si Si O O O Si Si Si Si O Si Si O Si O O O Si Si O O O O O O O O O O Hf O O O Hf Hf Hf O O O Hf O O O O Hf Hf Hf Hf O Hf Hf O O O O O Hf Hf O O O Hf Hf Hf O O O O O O O Hf O O O O O O O Hf O O Hf Hf Hf O O Hf O O O O Hf O O O O O O Hf Lu O Lu O Lu O O O O Lu", "tags": "1001110111111100000110001101011101111010101110000101000111010000011100012222111221212111111121221122212122212222111211122112121221112211221122121111111111", "positions_angstrom": [[1.47, 0.318, 11.687], [4.524, 10.298, 5.903], [1.972, 4.996, 6.449], [5.584, 3.704, 15.11], [1.32, 4.632, 10.35], [6.418, 2.995, 13.907], [3.104, 3.962, 7.02], [7.662, 0.236, 13.925], [6.422, 7.908, 10.195], [1.125, 9.025, 9.756], [7.669, 6.27, 12.865], [2.142, 9.696, 10.833], [3.099, 4.069, 13.243], [3.494, 1.478, 13.284], [4.598, 0.019, 7.541], [3.506, 0.895, 5.24], [0.924, 6.164, 6.915], [7.426, 4.479, 6.296], [9.435, 8.549, 8.613], [7.093, 4.508, 10.893], [7.587, 8.685, 10.986], [1.912, 10.171, 6.845], [0.801, 6.593, 8.484], [9.848, 1.529, 6.248], [8.748, 7.666, 15.396], [7.992, 4.855, 12.224], [3.828, 8.836, 5.679], [6.894, 1.562, 14.533], [4.62, 3.964, 6.352], [5.452, 2.956, 12.609], [3.547, 5.893, 10.711], [0.174, 7.792, 9.39], [3.237, 8.404, 8.198], [1.481, 9.988, 14.373], [4.04, 6.753, 13.252], [10.38, 6.943, 10.748], [3.85, 2.844, 12.45], [7.57, 10.186, 7.497], [7.762, 3.728, 13.391], [2.565, 8.672, 6.723], [7.978, 0.586, 12.322], [9.697, 3.078, 6.654], [1.473, 4.227, 13.52], [5.428, 7.512, 11.441], [3.842, 7.119, 11.706], [2.15, 1.126, 6.123], [9.974, 0.565, 7.561], [9.91, 5.659, 6.531], [6.497, 2.114, 6.884], [2.93, 4.521, 10.086], [7.138, 0.727, 6.313], [8.607, 9.894, 11.371], [8.919, 4.444, 7.002], [8.658, 4.427, 8.621], [4.135, 9.626, 8.826], [7.248, 4.969, 9.366], [5.527, 8.919, 9.32], [0.315, 5.483, 11.314], [6.092, 4.233, 8.499], [3.364, 10.398, 9.974], [2.488, 2.455, 7.019], [8.942, 10.105, 8.379], [6.124, 3.7, 6.955], [1.508, 7.546, 6.241], [8.492, 1.073, 5.468], [6.99, 6.611, 9.38], [8.871, 0.14, 9.926], [9.79, 9.325, 12.325], [3.309, 4.565, 8.485], [6.03, 0.002, 5.367], [0.724, 1.404, 5.39], [3.486, 3.183, 10.874], [3.544, 2.81, 20.942], [5.294, 3.927, 21.223], [0.048, 5.337, 20.741], [5.288, 5.298, 22.692], [10.453, 9.192, 17.037], [6.861, 0.207, 18.674], [7.189, 5.449, 18.597], [7.047, 1.344, 22.333], [7.045, 0.087, 20.751], [8.869, 4.077, 19.14], [1.793, 0.048, 22.705], [2.918, 0.66, 15.012], [7.042, 8.061, 20.934], [6.658, 7.119, 17.75], [1.623, 9.523, 19.021], [1.347, 1.862, 15.222], [1.976, 8.458, 17.252], [3.343, 5.625, 18.68], [0.104, 5.42, 18.674], [1.745, 3.168, 16.638], [3.533, 5.338, 20.741], [8.984, 2.924, 17.507], [8.798, 3.926, 21.226], [8.791, 5.3, 22.693], [10.415, 4.271, 17.04], [3.747, 7.384, 17.831], [8.8, 0.048, 22.703], [5.295, 0.049, 22.706], [5.292, 9.179, 21.233], [5.162, 3.28, 17.0], [3.541, 0.086, 20.749], [1.51, 6.74, 18.405], [0.047, 2.811, 20.944], [3.538, 6.589, 22.327], [1.795, 3.928, 21.23], [10.44, 0.075, 18.606], [0.046, 0.088, 20.745], [0.041, 8.062, 20.937], [5.298, 2.491, 22.752], [1.787, 7.741, 22.756], [1.677, 7.467, 15.548], [5.245, 4.587, 18.849], [5.902, 1.756, 17.988], [3.546, 1.341, 22.333], [0.436, 1.85, 17.708], [8.997, 6.554, 18.365], [7.022, 9.618, 16.948], [1.797, 2.49, 22.76], [5.292, 7.738, 22.755], [8.63, 1.305, 18.521], [3.527, 9.647, 16.42], [7.04, 6.591, 22.322], [0.595, 3.034, 13.0], [7.037, 5.337, 20.737], [5.227, 8.538, 17.044], [8.793, 9.179, 21.229], [0.047, 1.34, 22.333], [9.145, 0.087, 14.608], [5.152, 7.252, 15.519], [8.51, 8.198, 17.209], [7.049, 2.812, 20.939], [8.788, 7.741, 22.754], [5.416, 9.341, 19.043], [1.842, 4.194, 19.018], [1.79, 9.179, 21.23], [3.54, 8.062, 20.942], [3.532, 2.102, 16.521], [3.47, 4.667, 16.912], [1.791, 5.299, 22.703], [8.796, 2.491, 22.76], [8.746, 9.37, 19.081], [0.04, 6.593, 22.326], [0.268, 0.983, 13.231], [6.679, 9.479, 13.993], [3.271, 6.14, 15.094], [1.589, 4.57, 15.111], [10.336, 8.586, 14.36], [9.472, 4.68, 11.604], [1.067, 5.664, 12.779], [7.284, 4.028, 17.15], [2.861, 8.392, 11.568], [6.23, 7.502, 13.664]]}, "structure_after_r2SCAN": {"cell_angstrom": [10.5, 10.5, 28.0], "elements": "O Si O O O Si Si Si Si O O Si O O O O Si O O O O O O Si O Si O O O O O Si O O O O Si O O Si O O Si O Si Si O O O Si Si Si Si O Si Si O Si O O O Si Si O O O O O O O O O O Hf O O O Hf Hf Hf O O O Hf O O O O Hf Hf Hf Hf O Hf Hf O O O O O Hf Hf O O O Hf Hf Hf O O O O O O O Hf O O O O O O O Hf O O Hf Hf Hf O O Hf O O O O Hf O O O O O O Hf Lu O Lu O Lu O O O O Lu", "tags": "1001110111111100000110001101011101111010101110000101000111010000011100012222111221212111111121221122212122212222111211122112121221112211221122121111111111", "positions_angstrom": [[1.418, 0.332, 11.64], [4.524, 10.298, 5.903], [1.972, 4.996, 6.449], [5.472, 3.683, 15.015], [1.232, 4.622, 10.285], [6.316, 2.952, 13.831], [3.104, 3.962, 7.02], [7.527, 0.205, 13.869], [6.391, 7.876, 10.182], [1.117, 9.025, 9.731], [7.559, 6.191, 12.894], [2.12, 9.717, 10.798], [3.019, 4.047, 13.247], [3.392, 1.472, 13.242], [4.598, 0.019, 7.541], [3.506, 0.895, 5.24], [0.924, 6.164, 6.915], [7.426, 4.479, 6.296], [9.435, 8.549, 8.613], [7.049, 4.47, 10.873], [7.551, 8.641, 10.983], [1.912, 10.171, 6.845], [0.801, 6.593, 8.484], [9.848, 1.529, 6.248], [8.552, 7.69, 15.358], [7.919, 4.807, 12.211], [3.828, 8.836, 5.679], [6.739, 1.517, 14.474], [4.62, 3.964, 6.352], [5.362, 2.928, 12.53], [3.438, 5.906, 10.672], [0.165, 7.793, 9.373], [3.237, 8.404, 8.198], [1.338, 10.032, 14.332], [3.945, 6.738, 13.2], [10.329, 6.95, 10.72], [3.754, 2.834, 12.409], [7.57, 10.186, 7.497], [7.695, 3.645, 13.348], [2.565, 8.672, 6.723], [7.862, 0.56, 12.276], [9.697, 3.078, 6.654], [1.382, 4.212, 13.438], [5.381, 7.465, 11.414], [3.779, 7.118, 11.655], [2.15, 1.126, 6.123], [9.974, 0.565, 7.561], [9.91, 5.659, 6.531], [6.497, 2.114, 6.884], [2.847, 4.523, 10.05], [7.138, 0.727, 6.313], [8.53, 9.879, 11.34], [8.919, 4.444, 7.002], [8.658, 4.427, 8.621], [4.135, 9.626, 8.826], [7.246, 4.955, 9.357], [5.515, 8.904, 9.318], [0.251, 5.482, 11.259], [6.092, 4.233, 8.499], [3.354, 10.416, 9.96], [2.488, 2.455, 7.019], [8.942, 10.105, 8.379], [6.124, 3.7, 6.955], [1.508, 7.546, 6.241], [8.492, 1.073, 5.468], [6.985, 6.592, 9.377], [8.826, 0.135, 9.92], [9.723, 9.341, 12.295], [3.309, 4.565, 8.485], [6.03, 0.002, 5.367], [0.724, 1.404, 5.39], [3.376, 3.19, 10.852], [3.313, 2.952, 20.849], [5.063, 4.069, 21.13], [-0.184, 5.479, 20.648], [5.057, 5.44, 22.599], [10.242, 9.269, 16.975], [6.658, 0.309, 18.574], [6.971, 5.549, 18.509], [6.816, 1.486, 22.239], [6.814, 0.229, 20.658], [8.651, 4.181, 19.047], [1.562, 0.189, 22.611], [2.764, 0.707, 14.964], [6.811, 8.203, 20.84], [6.448, 7.222, 17.689], [1.405, 9.642, 18.943], [1.174, 1.898, 15.144], [1.775, 8.54, 17.214], [3.127, 5.7, 18.584], [-0.119, 5.502, 18.57], [1.534, 3.21, 16.544], [3.302, 5.48, 20.648], [8.751, 3.029, 17.408], [8.567, 4.067, 21.133], [8.56, 5.442, 22.6], [10.202, 4.346, 16.946], [3.546, 7.493, 17.836], [8.569, 0.19, 22.61], [5.064, 0.19, 22.613], [5.061, 9.32, 21.14], [4.964, 3.371, 16.894], [3.31, 0.228, 20.656], [1.293, 6.815, 18.3], [-0.184, 2.952, 20.85], [3.307, 6.731, 22.234], [1.564, 4.07, 21.136], [10.211, 0.176, 18.509], [-0.185, 0.23, 20.652], [-0.19, 8.204, 20.843], [5.067, 2.632, 22.659], [1.556, 7.883, 22.663], [1.478, 7.542, 15.502], [5.032, 4.663, 18.787], [5.723, 1.863, 17.874], [3.315, 1.483, 22.239], [0.202, 1.937, 17.612], [8.783, 6.653, 18.295], [6.804, 9.71, 16.863], [1.566, 2.632, 22.667], [5.061, 7.88, 22.661], [8.42, 1.425, 18.451], [3.324, 9.716, 16.383], [6.808, 6.733, 22.229], [0.526, 3.032, 12.869], [6.806, 5.478, 20.644], [5.015, 8.612, 16.99], [8.562, 9.32, 21.136], [-0.184, 1.481, 22.24], [8.999, 0.087, 14.569], [4.92, 7.303, 15.493], [8.293, 8.285, 17.14], [6.818, 2.953, 20.846], [8.557, 7.882, 22.66], [5.204, 9.469, 18.972], [1.615, 4.295, 18.947], [1.559, 9.32, 21.137], [3.309, 8.203, 20.849], [3.337, 2.176, 16.452], [3.278, 4.75, 16.819], [1.56, 5.44, 22.61], [8.565, 2.633, 22.666], [8.517, 9.489, 18.995], [-0.19, 6.734, 22.233], [0.148, 0.988, 13.136], [6.55, 9.443, 13.923], [3.046, 6.198, 15.002], [1.394, 4.591, 15.026], [10.187, 8.623, 14.35], [9.403, 4.707, 11.596], [1.032, 5.662, 12.706], [7.075, 4.157, 17.058], [2.841, 8.419, 11.542], [6.114, 7.442, 13.661]]}, "run_times": ["melt and quench of 2 cells with the learned potential PET-MAD, 64 runs (154 atoms): 1,735 to 4,875 s each on 4 vCPUs (AMD EPYC, Intel Xeon).", "r²SCAN relaxation, 128 runs (154 atoms): 93 to 988 s each on 16 vCPUs (AMD EPYC, Intel Xeon).", "HSE06 single point, 4 runs (154 atoms): 385 to 633 s each on 16 vCPUs (AMD EPYC, Intel Xeon)."]}